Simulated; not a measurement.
{"series": "Binding of C₂H₄NO₂⁻, to give M(II) with 1 × glycinate, at a net charge of +1", "what_changes": "the element M", "about": "These values are gathered from the members' own records, and the series may have further members that aren't given here. A pair of members is compared in the methods that have both. The methods disagree on it if two put it in opposite orders, each by more than any stated margin, and it's otherwise too close to tell if one is within that margin. Signs are counted likewise. A percentage is null where the mean size is within the margin. Agreement between methods doesn't show that they're right.", "quantities": [{"quantity": "log₁₀ K of binding, with 12 outer waters", "methods_and_checks": ["Single points in def2-TZVPD and SMD water, with any CCSD(T) in a local approximation (DLPNO) and near its basis limit, on B3LYP-D4's structures and vibrations of the lowest forms that a learned potential proposed, at 25 °C. Any CCSD(T) has ωB97M-V's outer waters. All methods share their arrangements, which scatter by about 6 kJ/mol a solute, so small differences between members may be chance. Against 553 binding constants that were measured, or follow from measured constants, ωB97M-V's values with 12 outer waters were 2.5 powers of ten off on average (50% of their mean size), with a mean error of +1.8. The other methods' average misses were: PBE0-D3(BJ) 3.3, r²SCAN-D4 2.9, CCSD(T) 2.5 (on 131). Between like-charged cases that differ only in the ion or the ligand, the 2741 changes were off by 67% of their measured mean size, and 92% of the 1754 of a power of ten or more had the right sign. Within one oxidation state, the 2708 changes were off by 67% of their measured mean size, and 92% of the 1736 of a power of ten or more had the right sign. The check of ωB97M-V, whose marks were 2 powers of ten, 50% and 85%, was missed."], "members": [{"member": "Mg", "note": "[Mg(H₂O)₆]²⁺ + C₂H₄NO₂⁻ ⇌ [Mg(C₂H₄NO₂)(H₂O)₄]⁺ + 2 H₂O.", "ωB97M-V": 5.4, "PBE0-D3(BJ)": 6.2, "r²SCAN-D4": 4.7}, {"member": "Ca", "note": "[Ca(H₂O)₈]²⁺ + C₂H₄NO₂⁻ ⇌ [Ca(C₂H₄NO₂)(H₂O)₅]⁺ + 3 H₂O.", "ωB97M-V": 1.3, "PBE0-D3(BJ)": 3.6, "r²SCAN-D4": 1.2}, {"member": "Mn", "note": "[Mn(H₂O)₆]²⁺ + C₂H₄NO₂⁻ ⇌ [Mn(C₂H₄NO₂)(H₂O)₄]⁺ + 2 H₂O.", "ωB97M-V": 5.1, "PBE0-D3(BJ)": 6.2, "r²SCAN-D4": 4.9}, {"member": "Fe", "note": "[Fe(H₂O)₆]²⁺ + C₂H₄NO₂⁻ ⇌ [Fe(C₂H₄NO₂)(H₂O)₄]⁺ + 2 H₂O.", "ωB97M-V": 4.8, "PBE0-D3(BJ)": 5.8, "r²SCAN-D4": 4.5}, {"member": "Co", "note": "[Co(H₂O)₆]²⁺ + C₂H₄NO₂⁻ ⇌ [Co(C₂H₄NO₂)(H₂O)₄]⁺ + 2 H₂O.", "ωB97M-V": 6.7, "PBE0-D3(BJ)": 8.0, "r²SCAN-D4": 6.7}, {"member": "Ni", "note": "[Ni(H₂O)₆]²⁺ + C₂H₄NO₂⁻ ⇌ [Ni(C₂H₄NO₂)(H₂O)₄]⁺ + 2 H₂O.", "ωB97M-V": 9.5, "PBE0-D3(BJ)": 10.1, "r²SCAN-D4": 9.2}, {"member": "Cu", "note": "[Cu(H₂O)₆]²⁺ + C₂H₄NO₂⁻ ⇌ [Cu(C₂H₄NO₂)(H₂O)₄]⁺ + 2 H₂O.", "ωB97M-V": 11.1, "PBE0-D3(BJ)": 11.9, "r²SCAN-D4": 11.5}, {"member": "Zn", "note": "[Zn(H₂O)₆]²⁺ + C₂H₄NO₂⁻ ⇌ [Zn(C₂H₄NO₂)(H₂O)₄]⁺ + 2 H₂O.", "ωB97M-V": 7.5, "PBE0-D3(BJ)": 8.6, "r²SCAN-D4": 7.3, "CCSD(T)": 8.6}, {"member": "Ge", "note": "[Ge(H₂O)₄]²⁺ + C₂H₄NO₂⁻ ⇌ [Ge(C₂H₅NO₂)(OH)(H₂O)]⁺ + 2 H₂O.", "ωB97M-V": 13.1, "PBE0-D3(BJ)": 12.7, "r²SCAN-D4": 12.5}, {"member": "Sr", "note": "[Sr(H₂O)₉]²⁺ + C₂H₄NO₂⁻ ⇌ [Sr(C₂H₄NO₂)(H₂O)₇]⁺ + 2 H₂O.", "ωB97M-V": -2.9, "PBE0-D3(BJ)": -1.8, "r²SCAN-D4": -3.2}, {"member": "Ru", "note": "[Ru(H₂O)₆]²⁺ + C₂H₄NO₂⁻ ⇌ [Ru(C₂H₄NO₂)(H₂O)₄]⁺ + 2 H₂O. Its record lists a doubt.", "ωB97M-V": 11.2, "PBE0-D3(BJ)": 12.3, "r²SCAN-D4": 11.9, "CCSD(T)": 13.2}, {"member": "Pd", "note": "[Pd(H₂O)₄]²⁺ + C₂H₄NO₂⁻ ⇌ [Pd(C₂H₄NO₂)(H₂O)₂]⁺ + 2 H₂O. Its record lists a doubt.", "ωB97M-V": 14.9, "PBE0-D3(BJ)": 16.1, "r²SCAN-D4": 15.0, "CCSD(T)": 18.3}, {"member": "Cd", "note": "[Cd(H₂O)₇]²⁺ + C₂H₄NO₂⁻ ⇌ [Cd(C₂H₄NO₂)(H₂O)₄]⁺ + 3 H₂O.", "ωB97M-V": 6.1, "PBE0-D3(BJ)": 9.8, "r²SCAN-D4": 6.5, "CCSD(T)": 8.1}, {"member": "Sn", "note": "[Sn(H₂O)₅]²⁺ + C₂H₄NO₂⁻ ⇌ [Sn(C₂H₄NO₂)(H₂O)₂]⁺ + 3 H₂O.", "ωB97M-V": 7.9, "PBE0-D3(BJ)": 9.1, "r²SCAN-D4": 7.5, "CCSD(T)": 10.8}, {"member": "Ba", "note": "[Ba(H₂O)₉]²⁺ + C₂H₄NO₂⁻ ⇌ [Ba(C₂H₄NO₂)(H₂O)₈]⁺ + H₂O.", "ωB97M-V": 1.7, "PBE0-D3(BJ)": 3.1, "r²SCAN-D4": 2.4}, {"member": "Pt", "note": "[Pt(H₂O)₄]²⁺ + C₂H₄NO₂⁻ ⇌ [Pt(C₂H₄NO₂)(H₂O)₂]⁺ + 2 H₂O.", "ωB97M-V": 16.9, "PBE0-D3(BJ)": 17.8, "r²SCAN-D4": 16.7, "CCSD(T)": 20.4}, {"member": "Hg", "note": "[Hg(H₂O)₆]²⁺ + C₂H₄NO₂⁻ ⇌ [Hg(C₂H₅NO₂)(OH)(H₂O)]⁺ + 4 H₂O.", "ωB97M-V": 7.4, "PBE0-D3(BJ)": 11.7, "r²SCAN-D4": 9.4}, {"member": "Pb", "note": "[Pb(H₂O)₆]²⁺ + C₂H₄NO₂⁻ ⇌ [Pb(C₂H₄NO₂)(H₂O)₃]⁺ + 3 H₂O.", "ωB97M-V": 6.0, "PBE0-D3(BJ)": 5.6, "r²SCAN-D4": 4.9}], "agreement": {"margin": 0.5, "all methods": {"on_each_member's_sign": {"agree": 18, "disagree": 0}, "on_each_pair's_order": {"agree": 134, "disagree": 6, "too_close_to_tell": 13}}, "PBE0-D3(BJ) against ωB97M-V": {"on_each_member's_sign": {"agree": 18, "disagree": 0}, "on_each_pair's_order": {"agree": 134, "disagree": 6, "too_close_to_tell": 13}, "mean_difference": 1.28, "mean_absolute_difference_as_percent_of_the_mean_size": 17.7, "mean_absolute_difference_in_changes_between_members_as_percent_of_their_mean_size": 20.8}, "r²SCAN-D4 against ωB97M-V": {"on_each_member's_sign": {"agree": 18, "disagree": 0}, "on_each_pair's_order": {"agree": 139, "disagree": 0, "too_close_to_tell": 14}, "mean_difference": -0.00556, "mean_absolute_difference_as_percent_of_the_mean_size": 6.2, "mean_absolute_difference_in_changes_between_members_as_percent_of_their_mean_size": 12.9}, "CCSD(T) against ωB97M-V": {"on_each_member's_sign": {"agree": 6, "disagree": 0}, "on_each_pair's_order": {"agree": 13, "disagree": 0, "too_close_to_tell": 2}, "mean_difference": 2.48, "mean_absolute_difference_as_percent_of_the_mean_size": 23.1, "mean_absolute_difference_in_changes_between_members_as_percent_of_their_mean_size": 21.5}}}, {"quantity": "log₁₀ K of binding, with no outer waters", "methods_and_checks": ["Single points in def2-TZVPD and SMD water, with any CCSD(T) in a local approximation (DLPNO) and near its basis limit, on B3LYP-D4's structures and vibrations of the lowest forms that a learned potential proposed, at 25 °C. Each species' form was chosen by ωB97M-V, allowing for outer waters, and so needn't be its lowest without them, or in another method. Against 553 binding constants that were measured, or follow from measured constants, ωB97M-V's values with no outer waters were 9.3 powers of ten off on average (185% of their mean size), with a mean error of +9.3. The other methods' average misses were: PBE0-D3(BJ) 10.0, r²SCAN-D4 10.1, LC-ωPBE-D3(BJ) 10.4, CCSD(T) 9.1 (on 188). Between like-charged cases that differ only in the ion or the ligand, the 2741 changes were off by 121% of their measured mean size, and 93% of the 1754 of a power of ten or more had the right sign. Within one oxidation state, the 2708 changes were off by 120% of their measured mean size, and 93% of the 1736 of a power of ten or more had the right sign. The check of ωB97M-V, whose marks were 2 powers of ten, 50% and 85%, was missed."], "members": [{"member": "Mg", "note": "[Mg(H₂O)₆]²⁺ + C₂H₄NO₂⁻ ⇌ [Mg(C₂H₄NO₂)(H₂O)₄]⁺ + 2 H₂O.", "ωB97M-V": 8.7, "PBE0-D3(BJ)": 9.2, "r²SCAN-D4": 8.3, "LC-ωPBE-D3(BJ)": 9.9}, {"member": "Ca", "note": "[Ca(H₂O)₉]²⁺ + C₂H₄NO₂⁻ ⇌ [Ca(C₂H₄NO₂)(H₂O)₅]⁺ + 4 H₂O.", "ωB97M-V": 9.7, "PBE0-D3(BJ)": 10.6, "r²SCAN-D4": 9.0, "LC-ωPBE-D3(BJ)": 11.8}, {"member": "Mn", "note": "[Mn(H₂O)₆]²⁺ + C₂H₄NO₂⁻ ⇌ [Mn(C₂H₄NO₂)(H₂O)₄]⁺ + 2 H₂O.", "ωB97M-V": 10.6, "PBE0-D3(BJ)": 11.2, "r²SCAN-D4": 10.7, "LC-ωPBE-D3(BJ)": 11.9}, {"member": "Fe", "note": "[Fe(H₂O)₆]²⁺ + C₂H₄NO₂⁻ ⇌ [Fe(C₂H₄NO₂)(H₂O)₄]⁺ + 2 H₂O.", "ωB97M-V": 12.4, "PBE0-D3(BJ)": 13.1, "r²SCAN-D4": 12.9, "LC-ωPBE-D3(BJ)": 13.8}, {"member": "Co", "note": "[Co(H₂O)₆]²⁺ + C₂H₄NO₂⁻ ⇌ [Co(C₂H₄NO₂)(H₂O)₄]⁺ + 2 H₂O.", "ωB97M-V": 13.1, "PBE0-D3(BJ)": 13.8, "r²SCAN-D4": 13.5, "LC-ωPBE-D3(BJ)": 14.7}, {"member": "Ni", "note": "[Ni(H₂O)₆]²⁺ + C₂H₄NO₂⁻ ⇌ [Ni(C₂H₄NO₂)(H₂O)₄]⁺ + 2 H₂O.", "ωB97M-V": 15.3, "PBE0-D3(BJ)": 16.0, "r²SCAN-D4": 15.8, "LC-ωPBE-D3(BJ)": 17.1}, {"member": "Cu", "note": "[Cu(H₂O)₆]²⁺ + C₂H₄NO₂⁻ ⇌ [Cu(C₂H₄NO₂)(H₂O)₄]⁺ + 2 H₂O.", "ωB97M-V": 18.2, "PBE0-D3(BJ)": 19.3, "r²SCAN-D4": 19.9, "LC-ωPBE-D3(BJ)": 20.7}, {"member": "Zn", "note": "[Zn(H₂O)₆]²⁺ + C₂H₄NO₂⁻ ⇌ [Zn(C₂H₄NO₂)(H₂O)₄]⁺ + 2 H₂O.", "ωB97M-V": 12.6, "PBE0-D3(BJ)": 13.3, "r²SCAN-D4": 12.6, "LC-ωPBE-D3(BJ)": 14.0, "CCSD(T)": 13.8}, {"member": "Ge", "note": "[Ge(H₂O)₄]²⁺ + C₂H₄NO₂⁻ ⇌ [Ge(C₂H₅NO₂)(OH)(H₂O)]⁺ + 2 H₂O.", "ωB97M-V": 25.7, "PBE0-D3(BJ)": 27.3, "r²SCAN-D4": 28.0, "LC-ωPBE-D3(BJ)": 28.3, "CCSD(T)": 28.3}, {"member": "Sr", "note": "[Sr(H₂O)₉]²⁺ + C₂H₄NO₂⁻ ⇌ [Sr(C₂H₄NO₂)(H₂O)₇]⁺ + 2 H₂O.", "ωB97M-V": 4.5, "PBE0-D3(BJ)": 6.0, "r²SCAN-D4": 5.5, "LC-ωPBE-D3(BJ)": 5.4}, {"member": "Ru", "note": "[Ru(H₂O)₆]²⁺ + C₂H₄NO₂⁻ ⇌ [Ru(C₂H₄NO₂)(H₂O)₄]⁺ + 2 H₂O. Its record lists a doubt.", "ωB97M-V": 18.6, "PBE0-D3(BJ)": 20.6, "r²SCAN-D4": 20.7, "LC-ωPBE-D3(BJ)": 20.3, "CCSD(T)": 20.7}, {"member": "Pd", "note": "[Pd(H₂O)₄]²⁺ + C₂H₄NO₂⁻ ⇌ [Pd(C₂H₄NO₂)(H₂O)₂]⁺ + 2 H₂O. Its record lists a doubt.", "ωB97M-V": 28.1, "PBE0-D3(BJ)": 30.0, "r²SCAN-D4": 30.4, "LC-ωPBE-D3(BJ)": 29.7, "CCSD(T)": 31.5}, {"member": "Cd", "note": "[Cd(H₂O)₇]²⁺ + C₂H₄NO₂⁻ ⇌ [Cd(C₂H₄NO₂)(H₂O)₄]⁺ + 3 H₂O.", "ωB97M-V": 12.6, "PBE0-D3(BJ)": 14.4, "r²SCAN-D4": 12.3, "LC-ωPBE-D3(BJ)": 15.1, "CCSD(T)": 14.6}, {"member": "Sn", "note": "[Sn(H₂O)₅]²⁺ + C₂H₄NO₂⁻ ⇌ [Sn(C₂H₄NO₂)(H₂O)₂]⁺ + 3 H₂O.", "ωB97M-V": 17.5, "PBE0-D3(BJ)": 18.3, "r²SCAN-D4": 17.4, "LC-ωPBE-D3(BJ)": 19.7, "CCSD(T)": 20.3}, {"member": "Ba", "note": "[Ba(H₂O)₉]²⁺ + C₂H₄NO₂⁻ ⇌ [Ba(C₂H₄NO₂)(H₂O)₈]⁺ + H₂O.", "ωB97M-V": 2.9, "PBE0-D3(BJ)": 3.9, "r²SCAN-D4": 4.4, "LC-ωPBE-D3(BJ)": 2.7}, {"member": "Pt", "note": "[Pt(H₂O)₄]²⁺ + C₂H₄NO₂⁻ ⇌ [Pt(C₂H₄NO₂)(H₂O)₂]⁺ + 2 H₂O.", "ωB97M-V": 30.6, "PBE0-D3(BJ)": 32.6, "r²SCAN-D4": 32.7, "LC-ωPBE-D3(BJ)": 32.1, "CCSD(T)": 34.0}, {"member": "Hg", "note": "[Hg(H₂O)₆]²⁺ + C₂H₄NO₂⁻ ⇌ [Hg(C₂H₅NO₂)(OH)]⁺ + 5 H₂O.", "ωB97M-V": 18.8, "PBE0-D3(BJ)": 22.8, "r²SCAN-D4": 20.3, "LC-ωPBE-D3(BJ)": 22.9, "CCSD(T)": 26.3}, {"member": "Pb", "note": "[Pb(H₂O)₆]²⁺ + C₂H₄NO₂⁻ ⇌ [Pb(C₂H₄NO₂)(H₂O)₃]⁺ + 3 H₂O.", "ωB97M-V": 12.2, "PBE0-D3(BJ)": 13.3, "r²SCAN-D4": 12.2, "LC-ωPBE-D3(BJ)": 14.1, "CCSD(T)": 14.3}], "agreement": {"margin": 0.5, "all methods": {"on_each_member's_sign": {"agree": 18, "disagree": 0}, "on_each_pair's_order": {"agree": 139, "disagree": 2, "too_close_to_tell": 12}}, "PBE0-D3(BJ) against ωB97M-V": {"on_each_member's_sign": {"agree": 18, "disagree": 0}, "on_each_pair's_order": {"agree": 142, "disagree": 0, "too_close_to_tell": 11}, "mean_difference": 1.31, "mean_absolute_difference_as_percent_of_the_mean_size": 8.7, "mean_absolute_difference_in_changes_between_members_as_percent_of_their_mean_size": 10.1}, "r²SCAN-D4 against ωB97M-V": {"on_each_member's_sign": {"agree": 18, "disagree": 0}, "on_each_pair's_order": {"agree": 142, "disagree": 0, "too_close_to_tell": 11}, "mean_difference": 0.806, "mean_absolute_difference_as_percent_of_the_mean_size": 6.4, "mean_absolute_difference_in_changes_between_members_as_percent_of_their_mean_size": 14.0}, "LC-ωPBE-D3(BJ) against ωB97M-V": {"on_each_member's_sign": {"agree": 18, "disagree": 0}, "on_each_pair's_order": {"agree": 142, "disagree": 0, "too_close_to_tell": 11}, "mean_difference": 1.78, "mean_absolute_difference_as_percent_of_the_mean_size": 11.9, "mean_absolute_difference_in_changes_between_members_as_percent_of_their_mean_size": 11.1}, "CCSD(T) against ωB97M-V": {"on_each_member's_sign": {"agree": 9, "disagree": 0}, "on_each_pair's_order": {"agree": 31, "disagree": 0, "too_close_to_tell": 5}, "mean_difference": 3.01, "mean_absolute_difference_as_percent_of_the_mean_size": 15.3, "mean_absolute_difference_in_changes_between_members_as_percent_of_their_mean_size": 22.2}}}, {"quantity": "the product's shortest bond from the centre to that ligand, in Å", "methods_and_checks": ["B3LYP-D4 in C-PCM water, with no outer waters. Each species' form was chosen by ωB97M-V, allowing for outer waters, and so needn't be its lowest without them, or in another method."], "members": [{"member": "Mg", "note": "In [Mg(C₂H₄NO₂)(H₂O)₄]⁺.", "B3LYP-D4": 2.036}, {"member": "Ca", "note": "In [Ca(C₂H₄NO₂)(H₂O)₅]⁺.", "B3LYP-D4": 2.445}, {"member": "Mn", "note": "In [Mn(C₂H₄NO₂)(H₂O)₄]⁺.", "B3LYP-D4": 2.137}, {"member": "Fe", "note": "In [Fe(C₂H₄NO₂)(H₂O)₄]⁺.", "B3LYP-D4": 2.059}, {"member": "Co", "note": "In [Co(C₂H₄NO₂)(H₂O)₄]⁺.", "B3LYP-D4": 2.068}, {"member": "Ni", "note": "In [Ni(C₂H₄NO₂)(H₂O)₄]⁺.", "B3LYP-D4": 2.033}, {"member": "Cu", "note": "In [Cu(C₂H₄NO₂)(H₂O)₄]⁺.", "B3LYP-D4": 1.968}, {"member": "Zn", "note": "In [Zn(C₂H₄NO₂)(H₂O)₄]⁺.", "B3LYP-D4": 2.072}, {"member": "Ge", "note": "In [Ge(C₂H₅NO₂)(OH)(H₂O)]⁺.", "B3LYP-D4": 2.012}, {"member": "Sr", "note": "In [Sr(C₂H₄NO₂)(H₂O)₇]⁺.", "B3LYP-D4": 2.616}, {"member": "Ru", "note": "In [Ru(C₂H₄NO₂)(H₂O)₄]⁺.", "B3LYP-D4": 2.077}, {"member": "Pd", "note": "In [Pd(C₂H₄NO₂)(H₂O)₂]⁺.", "B3LYP-D4": 1.984}, {"member": "Cd", "note": "In [Cd(C₂H₄NO₂)(H₂O)₄]⁺.", "B3LYP-D4": 2.298}, {"member": "Sn", "note": "In [Sn(C₂H₄NO₂)(H₂O)₂]⁺.", "B3LYP-D4": 2.23}, {"member": "Ba", "note": "In [Ba(C₂H₄NO₂)(H₂O)₈]⁺.", "B3LYP-D4": 2.796}, {"member": "Pt", "note": "In [Pt(C₂H₄NO₂)(H₂O)₂]⁺.", "B3LYP-D4": 1.994}, {"member": "Hg", "note": "In [Hg(C₂H₅NO₂)(OH)]⁺.", "B3LYP-D4": 2.109}, {"member": "Pb", "note": "In [Pb(C₂H₄NO₂)(H₂O)₃]⁺.", "B3LYP-D4": 2.424}]}]}